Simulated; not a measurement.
{"formula": "LiGaCl3", "space_group": "Pnma", "property": "phonon spectrum", "method": {"name": "harmonic phonons by finite displacements in r²SCAN", "program": "The DFT code for the forces and phonopy 4.13 for the interpolation, with our own scripts for the force constants and sums", "known_error": "In our tests of r²SCAN on insulators without moments, the highest optical frequency at Γ, without any longitudinal shift, was typically 1.3% from the measured one (91 crystals) and the entropy at 298 K 1.2% (62), with nine in ten within about 6 and 4%, but one soft polar mode was 30% too low."}, "notes": ["The force constants are from frozen waves at 8 distinct wavevectors, on a superlattice that is at least 12 Å across.", "The LO–TO splitting is from Born charges and ε∞ found by perturbation theory with r²SCAN.", "The sums over the modes are given whether or not the crystal survives to each temperature, and leave out anharmonicity and thermal expansion.", "An instability between the calculated wavevectors could be missed, as could a weak one to a uniform strain.", "The Debye temperature is that of a Debye spectrum with the same mean frequency, and can lie far from the usual one, which rests on the sound waves.", "The dispersion's lines are in the reciprocal axes of the conventional cell, and run from Γ up to the wave that doubles the primitive cell. A point with * is interpolated, which is least sure for the lowest branches, and can make a real mode imaginary. At ζ = 0 the longitudinal modes have their shift for that direction. Only the lowest and the highest modes are listed, and … stands for the rest.", "Wavevectors q are in the reciprocal axes of the conventional cell.", "The remaining notes are on the crystal's structure and ground state.", "The gap of a halide in r²SCAN is typically 25 to 35% too narrow, by our tests."], "values": {"has_imaginary_modes": false, "highest_frequency_cm-1": 372, "optical_frequencies_at_gamma_cm-1": [38, 39, 44, 45, 56, 58, 59, 61, 61, 62, 64, 67, 69, 72, 73, 75, 76, 81, 81, 83, 85, 88, 90, 92, 94, 95, 98, 99, 100, 102, 104, 106, 110, 110, 113, 115, 116, 117, 117, 119, 121, 124, 124, 125, 127, 127, 129, 130, 134, 134, 134, 135, 137, 138, 139, 143, 143, 144, 145, 147, 148, 148, 151, 151, 152, 168, 168, 172, 177, 177, 178, 181, 183, 183, 184, 193, 198, 198, 203, 210, 211, 211, 225, 225, 226, 228, 234, 237, 238, 240, 241, 264, 266, 285, 290, 293, 305, 307, 310, 311, 312, 313, 318, 318, 319, 326, 329, 332, 338, 338, 340, 341, 343, 366, 367, 367, 370], "frequencies_at_zone_boundary_cm-1": {"q = (1/2, 0, 0)": [21, 21, 22, 22, 39, 39, 55, 55, 57, 57, 61, 61, 61, 61, 66, 66, 72, 72, 77, 77, 80, 80, 85, 85, 88, 88, 92, 92, 98, 98, 99, 99, 103, 103, 112, 112, 113, 113, 114, 114, 117, 117, 121, 121, 122, 122, 124, 124, 129, 129, 132, 132, 135, 135, 136, 136, 140, 140, 143, 143, 147, 147, 147, 147, 149, 149, 152, 152, 168, 168, 173, 173, 178, 178, 182, 182, 186, 186, 197, 197, 200, 200, 218, 218, 220, 220, 228, 228, 234, 234, 239, 239, 243, 243, 267, 267, 292, 292, 307, 307, 309, 309, 311, 311, 318, 318, 323, 323, 328, 328, 332, 332, 340, 340, 349, 349, 367, 367, 369, 369], "q = (0, 1/2, 0)": [33, 33, 34, 34, 45, 45, 46, 46, 55, 55, 58, 58, 64, 64, 67, 67, 68, 68, 76, 76, 78, 78, 87, 87, 89, 89, 93, 93, 103, 103, 104, 104, 105, 105, 108, 108, 114, 114, 116, 116, 116, 116, 121, 121, 125, 125, 128, 128, 130, 130, 132, 132, 137, 137, 137, 137, 140, 140, 141, 141, 145, 145, 145, 145, 152, 152, 154, 154, 176, 176, 180, 180, 181, 181, 184, 184, 186, 186, 193, 193, 197, 197, 199, 199, 222, 222, 228, 228, 235, 235, 238, 238, 246, 246, 262, 262, 288, 288, 295, 295, 311, 311, 313, 313, 323, 323, 325, 325, 327, 327, 336, 336, 340, 340, 352, 352, 367, 367, 368, 368], "q = (1/2, 1/2, 0)": [34, 34, 34, 34, 46, 46, 46, 46, 57, 57, 57, 57, 68, 68, 68, 68, 69, 69, 69, 69, 83, 83, 83, 83, 90, 90, 90, 90, 104, 104, 104, 104, 108, 108, 108, 108, 113, 113, 113, 113, 121, 121, 121, 121, 127, 127, 127, 127, 131, 131, 131, 131, 137, 137, 137, 137, 141, 141, 141, 141, 145, 145, 145, 145, 154, 154, 154, 154, 178, 178, 178, 178, 181, 181, 181, 181, 188, 188, 188, 188, 201, 201, 201, 201, 226, 226, 226, 226, 236, 236, 236, 236, 252, 252, 252, 252, 293, 293, 293, 293, 312, 312, 312, 312, 324, 324, 324, 324, 330, 330, 330, 330, 348, 348, 348, 348, 367, 367, 367, 367], "q = (0, 0, 1/2)": [44, 44, 48, 48, 58, 58, 59, 59, 64, 64, 65, 65, 67, 67, 72, 72, 74, 74, 75, 75, 80, 80, 85, 85, 86, 86, 87, 87, 94, 94, 98, 98, 100, 100, 102, 102, 112, 112, 113, 113, 113, 113, 116, 116, 123, 123, 127, 127, 127, 127, 130, 130, 131, 131, 133, 133, 135, 135, 141, 141, 141, 141, 147, 147, 149, 149, 154, 154, 172, 172, 175, 175, 176, 176, 181, 181, 184, 184, 192, 192, 205, 205, 217, 217, 223, 223, 227, 227, 227, 227, 233, 233, 240, 240, 270, 270, 286, 286, 298, 298, 307, 307, 317, 317, 321, 321, 326, 326, 329, 329, 329, 329, 339, 339, 353, 353, 371, 371, 372, 372], "q = (1/2, 0, 1/2)": [44, 44, 46, 46, 58, 58, 60, 60, 64, 64, 66, 66, 71, 71, 71, 71, 71, 71, 74, 74, 80, 80, 80, 80, 87, 87, 95, 95, 95, 95, 97, 97, 98, 98, 100, 100, 110, 110, 113, 113, 113, 113, 118, 118, 123, 123, 126, 126, 127, 127, 131, 131, 132, 132, 133, 133, 138, 138, 140, 140, 143, 143, 143, 143, 147, 147, 153, 153, 172, 172, 176, 176, 178, 178, 181, 181, 184, 184, 188, 188, 208, 208, 214, 214, 221, 221, 224, 224, 232, 232, 232, 232, 242, 242, 268, 268, 287, 287, 298, 298, 306, 306, 318, 318, 322, 322, 326, 326, 328, 328, 328, 328, 342, 342, 351, 351, 371, 371, 372, 372], "q = (0, 1/2, 1/2)": [46, 46, 52, 52, 57, 57, 62, 62, 65, 65, 66, 66, 68, 68, 71, 71, 71, 71, 74, 74, 80, 80, 81, 81, 88, 88, 97, 97, 99, 99, 100, 100, 102, 102, 104, 104, 111, 111, 112, 112, 114, 114, 116, 116, 119, 119, 124, 124, 127, 127, 131, 131, 132, 132, 135, 135, 140, 140, 141, 141, 144, 144, 145, 145, 150, 150, 152, 152, 175, 175, 176, 176, 179, 179, 186, 186, 188, 188, 194, 194, 204, 204, 206, 206, 221, 221, 223, 223, 232, 232, 233, 233, 243, 243, 244, 244, 289, 289, 291, 291, 307, 307, 313, 313, 323, 323, 327, 327, 329, 329, 333, 333, 347, 347, 348, 348, 370, 370, 372, 372], "q = (1/2, 1/2, 1/2)": [51, 51, 51, 51, 57, 57, 57, 57, 62, 62, 62, 62, 70, 70, 70, 70, 77, 77, 77, 77, 79, 79, 79, 79, 94, 94, 94, 94, 98, 98, 98, 98, 103, 103, 103, 103, 111, 111, 111, 111, 115, 115, 115, 115, 123, 123, 123, 123, 128, 128, 128, 128, 136, 136, 136, 136, 140, 140, 140, 140, 144, 144, 144, 144, 150, 150, 150, 150, 177, 177, 177, 177, 181, 181, 181, 181, 193, 193, 193, 193, 200, 200, 200, 200, 226, 226, 226, 226, 232, 232, 232, 232, 243, 243, 243, 243, 290, 290, 290, 290, 311, 311, 311, 311, 322, 322, 322, 322, 334, 334, 334, 334, 347, 347, 347, 347, 371, 371, 371, 371]}, "dispersion_cm-1": {"(ζ, 0, 0)": {"ζ = 0": [0, 0, 0, 38, 39, 44, 45, 56, 59, 59, 61, 61, 62, 64, 67, 69, 72, "…", 353, 366, 367, 367, 370], "ζ = 1/4*": [11, 11, 20, 31, 32, 50, 51, 53, 57, 57, 60, 62, 62, 66, 66, "…", 352, 366, 367, 368, 370], "ζ = 1/2": [21, 21, 22, 22, 39, 39, 55, 55, 57, 57, 61, 61, 61, 61, 66, 66, 72, 72, 77, 77, 80, 80, 85, 85, 88, 88, 91, 91, 98, 98, "…", 332, 332, 340, 340, 349, 349, 367, 367, 369, 369]}, "(0, ζ, 0)": {"ζ = 0": [0, 0, 0, 38, 39, 44, 45, 56, 59, 59, 61, 61, 62, 64, 67, 69, 72, "…", 356, 366, 367, 367, 370], "ζ = 1/4*": [16, 17, 28, 41, 43, 45, 45, 52, 54, 58, 59, 62, 62, 67, 67, 68, "…", 355, 366, 367, 367, 369], "ζ = 1/2": [33, 33, 34, 34, 45, 45, 46, 46, 55, 55, 58, 58, 64, 64, 67, 67, 69, 69, 76, 76, 78, 78, 87, 87, 89, 89, 93, 93, 103, 103, "…", 336, 336, 340, 340, 352, 352, 367, 367, 368, 368]}, "(0, 0, ζ)": {"ζ = 0": [0, 0, 0, 38, 39, 44, 45, 56, 59, 60, 61, 61, 62, 64, 67, 69, 72, "…", 366, 367, 367, 367, 370], "ζ = 1/4*": [22, 24, 41, 44, 49, 50, 51, 58, 59, 62, 63, 65, 65, 66, 67, "…", 361, 369, 369, 371, 371], "ζ = 1/2": [44, 44, 48, 48, 59, 59, 59, 59, 64, 64, 65, 65, 67, 67, 72, 72, 74, 74, 75, 75, 80, 80, 85, 85, 86, 86, 87, 87, 94, 94, "…", 329, 329, 339, 339, 353, 353, 371, 371, 372, 372]}}, "density_of_states": {"bin_width_cm-1": 20, "percent_of_modes": [0, 2, 6, 10, 8, 11, 12, 8, 4, 6, 3, 6, 2, 1, 3, 4, 7, 3, 3]}, "mean_frequency_cm-1": 172, "mean_frequency_by_element_cm-1": {"Li": 193, "Ga": 182, "Cl": 162}, "debye_temperature_of_the_mean_frequency_K": 330, "widest_gap_cm-1": 9, "branch_groups": [{"branches": 68, "range_cm-1": [0, 161], "kinetic_energy_percent": {"Cl": 71, "Ga": 20}}, {"branches": 28, "range_cm-1": [167, 276], "kinetic_energy_percent": {"Li": 59, "Cl": 33}}, {"branches": 24, "range_cm-1": [285, 372], "kinetic_energy_percent": {"Cl": 61, "Ga": 33}}], "zero_point_energy_meV_per_atom": 32.0, "vibrational_free_energy_meV_per_atom": {"50 K": 31, "100 K": 27, "200 K": 6, "298 K": -25, "600 K": -162, "1000 K": -404}, "vibrational_entropy_J_per_K_mol_atoms": {"50 K": 4.4, "100 K": 12.6, "200 K": 25.7, "298 K": 34.7, "600 K": 51.5, "1000 K": 64.1}, "isochoric_heat_capacity_J_per_K_mol_atoms": {"50 K": 8.1, "100 K": 15.7, "200 K": 21.5, "298 K": 23.2, "600 K": 24.5, "1000 K": 24.8}, "isochoric_specific_heat_at_298_K_J_per_g_K": 0.635, "mean_on_site_force_constant_N_per_m": {"Li": 17, "Ga": 194, "Cl": 73}, "rms_displacement_along_one_axis_at_298_K_Å": {"Li": 0.218, "Ga": 0.132, "Cl": 0.154}, "rms_displacement_along_one_axis_at_0_K_Å": {"Li": 0.12, "Ga": 0.048, "Cl": 0.065}, "rms_displacement_by_axis_at_298_K_Å": {"Li": {"a": 0.206, "b": 0.229, "c": 0.218}, "Ga": {"a": 0.126, "b": 0.138, "c": 0.131}, "Cl": {"a": 0.161, "b": 0.154, "c": 0.148}}}, "structure": {"cell": {"a": 15.115, "b": 9.711, "c": 6.147}, "sites": [["Li", "8d", 0.1309, 0.0109, 0.1154], ["Ga", "4c", 0.0062, 0.25, 0.5484], ["Ga", "4c", 0.358, 0.25, 0.0857], ["Cl", "4c", 0.1122, 0.25, 0.2922], ["Cl", "4c", 0.3437, 0.25, 0.448], ["Cl", "8d", 0.0324, 0.0666, 0.7649], ["Cl", "8d", 0.2205, 0.5719, 0.4524]], "relaxed_in": "r²SCAN", "starting_structure": "a measured one from the Crystallography Open Database"}, "ground_state": {"method": "r²SCAN", "program": "dft", "energy_above_hull_meV_per_atom": 0, "magnetic_order": "none"}, "notes_on_the_results": {"notes": ["The optical frequencies at Γ are without the shift of the longitudinal modes, which takes none above the highest.", "The zone's boundary is listed only where a wave doubles the cell. The softest mode there has 58% of its kinetic energy on Cl and 38% on Ga, and moves the atoms mostly along c."]}, "run_times": {"this_property": ["r²SCAN single point (40 atoms, 16 k-points): 46 s on 4 vCPUs (AMD EPYC).", "r²SCAN single point, 145 runs: from 13 s (40 atoms, 16 k-points) to 48 s (80 atoms, 8 k-points) on 16 vCPUs (AMD EPYC), summing to 65 min.", "r²SCAN DFPT permittivity and Born charges with their ground state (40 atoms, 12 k-points, further k-points of its own for the field's response): 28 s on 16 vCPUs (AMD EPYC).", "phonopy, phonon spectrum and thermal properties from given force constants (40 atoms): 8 s on 4 vCPUs (AMD EPYC).", "phonopy, phonon density of states from given force constants (40 atoms): 4 s on 4 vCPUs (AMD EPYC).", "phonopy, phonon dispersion from given force constants (40 atoms): 3 s on 4 vCPUs (AMD EPYC).", "Together these used 18 vCPU-hours."]}}